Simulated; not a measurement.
{"material": "amorphous SiO₂/largely crystalline HfO₂ with an oxide layer of 75% La and 25% Rb", "family": "dipole layers between amorphous silica and largely crystalline hafnia", "design": {"dopant": "Rb", "codopant": "La", "share": 75}, "added_cations_1e14_per_cm2": {"La": 5.44, "Rb": 1.81}, "method": "Learned potentials made this structure. NEP89 quenched the two films, and PET-MAD relaxed them, and then, with every mass set to 25 u, melted the middle of the stack at 5000 K, held it at 3200 K for 4.5 ps, cooled it to 1400 K in 9 ps and then to 100 K, and relaxed it. r²SCAN at 500 eV (PAW, Γ point, dipole correction) then relaxed it for up to 12 steps, towards 0.12 eV/Å. Atoms tagged 0 stayed where the potentials put them, and those tagged 2 moved as one body. The undoped stacks' and crystalline oxides' values were calculated beforehand in the DFT code, with the same PAW files. A threshold shift is the vacuum step of a blank, which is the same stack with a layer of HfO₂, less this stack's.", "check_against_measurements": "This method missed its check: for six elements, differences between mean shifts were 0.32 V off, where 0.25 was allowed and predicting no change gives 0.44. That supports a large change's direction, and not its size. The other quantities are unchecked. No measured shift was compared for Rb.", "limits": "There is no silicon channel, gate metal or fixed charge, and the layer was put at the interface by hand. The potentials have no explicit long-range electrostatics. PET-MAD's energies favour large dipoles more than r²SCAN's do, so it probably exaggerates differences between layers. The slab's free faces can set its gap. The melt's height is fixed by an assumed volume for each oxide, which the added thickness mostly repeats.", "note": "This is one small glass. Its step scatters from glass to glass by 0.6 to 1.2 V, depending on the layer, so only the mean of many is a prediction. A state's shares are as the DFT code divides it among the atoms, and another division would give other shares.", "zero_of_the_shifts": "The blank only adds HfO₂ to HfO₂, which should shift nothing, yet its vacuum step lies 0.26 ± 0.05 V from that of the stack with no layer, for an unknown cause. So the zero of these shifts is unsure by about that much, and those from the blank were mostly more negative than the measured ones.", "threshold_shift_of_all_cells_V": {"mean": -1.153, "standard_error": 0.085, "cells": 126, "mean_from_the_stack_with_no_layer": -0.885}, "r2SCAN": {"vacuum_step_hafnia_less_silica_eV": -0.241, "slab_gap_eV": 3.989, "highest_filled_state_shares": {"Si": 0.0, "O": 0.95, "Hf": 0.04, "Rb": 0.0, "La": 0.0}, "lowest_empty_state_shares": {"Si": 0.03, "O": 0.47, "Hf": 0.48, "Rb": 0.0, "La": 0.03}, "threshold_shift_V": -1.537, "largest_force_left_eV_per_angstrom": 0.099, "dopants": {"La": {"effective_coordination_number": 5.5, "oxygen_bond_angstrom": 2.456, "share_of_its_oxygens_on_Si": 0.46, "share_of_its_oxygens_on_Hf": 0.58}, "Rb": {"effective_coordination_number": 5.65, "oxygen_bond_angstrom": 3.006, "share_of_its_oxygens_on_Si": 0.21, "share_of_its_oxygens_on_Hf": 0.79}}, "Si_O_Si_bridges": 43, "oxygens_on_one_Si": 10, "O_O_bonds": 0}, "structure_from_the_learned_potentials": {"cell_angstrom": [10.5, 10.5, 30.0], "elements": "Si O O Si O O O O O O O O O O Si O O O O Si O Si O Si O O O Si O O Si O Si Si O O O O O Si O O Si Si Si Si Si O O O O O O Si Si O O O Si Si Si Si O O O O O O Si Si O O O O O Hf O O Hf Hf O O O Hf Hf O Hf O Hf O O Hf O O O O O O O O O O Hf Hf O Hf O Hf Hf Hf O O Hf O O O O O O O O Hf O O O O O O Hf O O Hf O Hf Hf O Hf O Hf Hf Hf O O O O Rb La O O La O La La La O O O O La O O Rb", "tags": "011000001100101101111111010100100110011011101011111001101100001100000110122221121212221222111222221221211121111121112211121121211222111122212122111111111111111111", "positions_angstrom": [[5.218, 5.362, 8.187], [2.732, 7.717, 13.317], [8.276, 3.778, 9.484], [4.324, 3.213, 6.298], [1.137, 1.319, 6.113], [6.629, 0.207, 6.316], [0.399, 10.289, 8.268], [4.559, 6.758, 7.628], [0.495, 4.134, 9.756], [4.519, 2.211, 12.282], [2.836, 3.386, 5.656], [2.194, 7.564, 6.844], [0.794, 8.155, 10.163], [7.838, 1.337, 8.433], [1.539, 2.892, 9.578], [9.52, 6.082, 10.255], [4.456, 1.588, 6.426], [9.005, 9.275, 9.911], [6.227, 7.054, 11.893], [10.127, 1.521, 11.559], [5.464, 5.511, 9.759], [4.383, 9.86, 9.583], [3.754, 0.562, 10.441], [8.464, 3.062, 15.778], [0.028, 6.51, 5.695], [9.89, 10.441, 12.08], [10.154, 7.907, 7.849], [0.065, 7.004, 11.092], [5.563, 3.87, 5.422], [4.366, 4.037, 7.72], [4.372, 2.061, 10.704], [4.326, 9.26, 6.475], [7.028, 4.199, 6.123], [9.565, 4.772, 9.288], [9.598, 7.854, 12.119], [3.38, 8.829, 8.84], [7.637, 2.713, 6.332], [5.412, 9.018, 10.469], [9.962, 3.328, 16.331], [1.472, 2.885, 6.392], [3.87, 5.884, 11.735], [7.436, 9.377, 12.125], [5.985, 8.644, 11.912], [0.607, 7.782, 6.525], [2.605, 6.21, 12.674], [0.201, 0.11, 6.646], [8.936, 9.235, 11.54], [8.422, 1.521, 15.125], [3.055, 2.994, 10.242], [0.26, 2.161, 12.873], [3.896, 8.561, 15.431], [1.792, 2.91, 7.984], [9.182, 0.542, 6.335], [5.454, 5.693, 11.377], [7.606, 2.304, 9.739], [9.522, 5.233, 7.745], [5.021, 9.102, 13.102], [6.209, 4.525, 12.113], [10.381, 8.952, 9.081], [7.81, 1.194, 6.831], [5.103, 0.162, 6.868], [3.623, 8.076, 7.414], [0.674, 1.683, 10.297], [5.974, 2.297, 10.134], [5.194, 0.178, 8.476], [0.514, 9.245, 5.811], [6.644, 5.122, 7.418], [0.252, 3.848, 5.919], [9.777, 5.136, 6.158], [3.573, 9.054, 13.908], [1.216, 6.179, 11.819], [8.309, 4.967, 5.436], [8.884, 4.095, 18.877], [5.336, 8.461, 22.754], [5.337, 5.742, 22.569], [1.839, 6.996, 24.151], [1.838, 5.743, 22.569], [4.887, 3.186, 14.806], [8.884, 8.214, 20.485], [5.334, 1.741, 24.143], [6.232, 1.307, 19.555], [3.584, 0.448, 24.507], [3.529, 9.221, 20.952], [7.085, 9.579, 23.04], [0.086, 4.334, 23.057], [1.833, 3.216, 22.761], [0.015, 0.364, 19.381], [7.082, 2.888, 24.577], [8.832, 1.741, 24.145], [8.835, 3.219, 22.764], [10.447, 4.33, 20.923], [1.076, 2.534, 17.234], [0.026, 0.619, 17.275], [7.085, 8.143, 24.573], [1.829, 0.493, 22.556], [8.84, 5.747, 22.575], [8.832, 0.494, 22.556], [1.838, 8.463, 22.753], [8.836, 1.422, 19.174], [0.083, 2.888, 24.578], [5.334, 0.49, 22.555], [2.808, 6.544, 19.636], [3.585, 4.331, 23.05], [2.136, 2.134, 20.874], [3.103, 3.148, 17.184], [3.153, 4.801, 18.678], [3.587, 8.145, 24.572], [1.888, 8.092, 20.382], [5.11, 2.949, 16.742], [10.135, 5.548, 19.151], [8.878, 9.209, 16.01], [1.753, 1.524, 18.957], [5.336, 6.995, 24.152], [5.088, 3.902, 18.721], [1.722, 1.662, 15.556], [3.728, 5.852, 17.132], [7.082, 0.446, 24.512], [3.589, 5.7, 24.524], [0.111, 9.494, 20.959], [7.22, 2.895, 16.872], [3.919, 1.309, 20.593], [3.586, 9.579, 23.036], [7.068, 3.735, 20.985], [8.41, 6.741, 19.348], [7.086, 5.7, 24.53], [1.436, 9.15, 18.704], [8.836, 8.466, 22.762], [0.146, 7.058, 20.492], [8.948, 2.988, 20.459], [5.336, 3.215, 22.758], [0.094, 5.7, 24.533], [1.832, 1.741, 24.144], [0.146, 6.675, 17.371], [5.352, 2.862, 20.39], [5.267, 10.156, 20.27], [7.042, 9.215, 20.879], [0.087, 9.581, 23.038], [0.081, 0.446, 24.513], [8.838, 6.998, 24.158], [10.301, 8.617, 17.247], [7.085, 4.333, 23.055], [0.156, 1.751, 20.904], [3.583, 2.889, 24.573], [0.09, 8.144, 24.571], [1.221, 4.324, 18.413], [7.504, 6.83, 14.775], [3.29, 10.14, 17.064], [1.226, 8.917, 15.894], [2.778, 10.427, 13.806], [2.747, 2.62, 13.759], [7.958, 4.098, 14.652], [6.664, 2.732, 13.321], [10.493, 0.252, 14.748], [2.223, 6.671, 15.816], [8.525, 1.829, 11.059], [9.116, 9.342, 18.823], [5.173, 1.024, 16.732], [2.448, 5.158, 13.882], [7.542, 0.472, 17.432], [3.398, 3.829, 20.769], [4.998, 9.424, 18.512], [5.754, 6.637, 19.712]]}, "structure_after_r2SCAN": {"cell_angstrom": [10.5, 10.5, 30.0], "elements": "Si O O Si O O O O O O O O O O Si O O O O Si O Si O Si O O O Si O O Si O Si Si O O O O O Si O O Si Si Si Si Si O O O O O O Si Si O O O Si Si Si Si O O O O O O Si Si O O O O O Hf O O Hf Hf O O O Hf Hf O Hf O Hf O O Hf O O O O O O O O O O Hf Hf O Hf O Hf Hf Hf O O Hf O O O O O O O O Hf O O O O O O Hf O O Hf O Hf Hf O Hf O Hf Hf Hf O O O O Rb La O O La O La La La O O O O La O O Rb", "tags": "011000001100101101111111010100100110011011101011111001101100001100000110122221121212221222111222221221211121111121112211121121211222111122212122111111111111111111", "positions_angstrom": [[5.218, 5.362, 8.187], [2.712, 7.758, 13.284], [8.256, 3.783, 9.471], [4.324, 3.213, 6.298], [1.137, 1.319, 6.113], [6.629, 0.207, 6.316], [0.399, 10.289, 8.268], [4.559, 6.758, 7.628], [0.477, 4.131, 9.749], [4.492, 2.2, 12.283], [2.836, 3.386, 5.656], [2.194, 7.564, 6.844], [0.792, 8.157, 10.159], [7.838, 1.337, 8.433], [1.522, 2.891, 9.581], [9.508, 6.09, 10.248], [4.456, 1.588, 6.426], [9.0, 9.272, 9.902], [6.185, 7.07, 11.894], [10.105, 1.527, 11.554], [5.435, 5.527, 9.755], [4.368, 9.874, 9.585], [3.722, 0.581, 10.417], [8.366, 3.105, 15.812], [0.028, 6.51, 5.695], [9.868, 10.45, 12.07], [10.154, 7.907, 7.849], [0.054, 7.009, 11.089], [5.563, 3.87, 5.422], [4.366, 4.037, 7.72], [4.351, 2.071, 10.707], [4.326, 9.26, 6.475], [7.028, 4.199, 6.123], [9.548, 4.773, 9.292], [9.586, 7.864, 12.109], [3.38, 8.829, 8.84], [7.637, 2.713, 6.332], [5.394, 9.048, 10.482], [9.873, 3.352, 16.337], [1.472, 2.885, 6.392], [3.841, 5.879, 11.745], [7.42, 9.38, 12.116], [5.955, 8.661, 11.926], [0.607, 7.782, 6.525], [2.582, 6.235, 12.684], [0.201, 0.11, 6.646], [8.919, 9.242, 11.532], [8.302, 1.587, 15.108], [3.032, 3.007, 10.246], [0.222, 2.195, 12.857], [3.822, 8.609, 15.438], [1.792, 2.91, 7.984], [9.182, 0.542, 6.335], [5.423, 5.708, 11.377], [7.588, 2.309, 9.741], [9.522, 5.233, 7.745], [5.002, 9.132, 13.122], [6.194, 4.533, 12.078], [10.381, 8.952, 9.081], [7.81, 1.194, 6.831], [5.103, 0.162, 6.868], [3.623, 8.076, 7.414], [0.652, 1.676, 10.286], [5.954, 2.3, 10.12], [5.194, 0.178, 8.476], [0.514, 9.245, 5.811], [6.644, 5.122, 7.418], [0.252, 3.848, 5.919], [9.777, 5.136, 6.158], [3.534, 9.092, 13.908], [1.198, 6.182, 11.817], [8.309, 4.967, 5.436], [8.786, 4.147, 18.898], [5.209, 8.53, 22.781], [5.21, 5.811, 22.597], [1.712, 7.065, 24.179], [1.711, 5.812, 22.597], [4.813, 3.231, 14.839], [8.759, 8.274, 20.516], [5.207, 1.81, 24.17], [6.091, 1.387, 19.596], [3.457, 0.517, 24.535], [3.408, 9.283, 20.973], [6.958, 9.648, 23.067], [-0.041, 4.402, 23.084], [1.706, 3.285, 22.788], [-0.115, 0.432, 19.412], [6.956, 2.957, 24.604], [8.706, 1.81, 24.173], [8.709, 3.288, 22.792], [10.336, 4.386, 20.94], [0.99, 2.592, 17.264], [-0.081, 0.682, 17.299], [6.958, 8.212, 24.601], [1.702, 0.561, 22.584], [8.713, 5.816, 22.603], [8.706, 0.563, 22.584], [1.711, 8.532, 22.78], [8.696, 1.471, 19.212], [-0.044, 2.956, 24.606], [5.207, 0.559, 22.583], [2.662, 6.606, 19.66], [3.459, 4.4, 23.077], [2.001, 2.207, 20.914], [3.006, 3.206, 17.202], [3.035, 4.864, 18.708], [3.46, 8.213, 24.6], [1.763, 8.159, 20.42], [5.018, 3.014, 16.788], [10.024, 5.609, 19.184], [8.799, 9.269, 16.019], [1.633, 1.593, 18.994], [5.21, 7.064, 24.18], [4.974, 3.973, 18.747], [1.653, 1.689, 15.588], [3.614, 5.929, 17.17], [6.956, 0.515, 24.54], [3.462, 5.768, 24.552], [-0.016, 9.562, 20.984], [7.128, 2.927, 16.907], [3.784, 1.386, 20.643], [3.46, 9.648, 23.063], [6.944, 3.799, 21.01], [8.289, 6.796, 19.392], [6.96, 5.768, 24.557], [1.326, 9.212, 18.731], [8.71, 8.534, 22.789], [0.019, 7.128, 20.518], [8.819, 3.052, 20.483], [5.209, 3.284, 22.785], [-0.033, 5.769, 24.56], [1.706, 1.81, 24.172], [0.033, 6.734, 17.379], [5.218, 2.944, 20.429], [5.144, 10.233, 20.308], [6.916, 9.285, 20.904], [-0.039, 9.65, 23.065], [-0.046, 0.515, 24.54], [8.712, 7.067, 24.185], [10.203, 8.672, 17.278], [6.958, 4.402, 23.082], [0.027, 1.81, 20.926], [3.457, 2.958, 24.601], [-0.036, 8.213, 24.599], [1.11, 4.394, 18.402], [7.526, 6.872, 14.736], [3.184, 10.187, 17.088], [1.131, 8.964, 15.918], [2.751, 10.47, 13.797], [2.708, 2.618, 13.789], [7.871, 4.164, 14.703], [6.606, 2.779, 13.37], [10.385, 0.317, 14.805], [2.131, 6.726, 15.824], [8.509, 1.833, 11.05], [9.002, 9.391, 18.842], [5.054, 1.094, 16.764], [2.404, 5.203, 13.906], [7.403, 0.5, 17.484], [3.264, 3.906, 20.782], [4.921, 9.506, 18.542], [5.609, 6.736, 19.753]]}, "run_times": ["melt and quench of 2 cells with the learned potential PET-MAD, 64 runs (162 atoms): 1,971 to 5,144 s each on 4 vCPUs (AMD EPYC, Intel Xeon).", "r²SCAN relaxation, 126 runs (162 atoms): 99 to 1,410 s each on 16 vCPUs (AMD EPYC, Intel Xeon).", "HSE06 single point, 4 runs (162 atoms): 381 to 1,614 s each on 16 vCPUs (AMD EPYC, Intel Xeon)."]}